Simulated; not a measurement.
{"formula": "Ac5Np2O12", "space_group": "P1", "property": "magnetic ground state among collinear orders", "method": {"name": "r²SCAN+U (U = 1 eV on Np)", "program": "dft", "known_error": "Our tests don't give its error for the magnetic order of a compound of Np or Pu, and it can choose the wrong order, or give one to a crystal that really has none."}, "notes": ["The moments are spins alone, and a site's is that within a sphere whose radius is about 0.4 of its atom's shortest bond.", "A label such as Np2 counts that element's sites, in the structure's order.", "The values with spin–orbit coupling rest on a further run, with no atom moved and the spins started along c. All the others leave it out. A small change in an actinide's spin doesn't show that the coupling matters little.", "The moments on neptunium are the spins alone, without the orbital moment, which opposes the spin and is usually as large or larger. The real moments on neptunium, and their order, may be quite different, or they may vanish.", "With spin–orbit coupling a gap in r²SCAN+U is usually too narrow, so it needn't be nearer the real one than the gap without.", "With a U, an order of the f orbitals can distort a crystal far more than it really does."], "caution": "Some of these results are doubtful; see the notes after them.", "values": {"magnetic_order": "ferromagnetic", "kind_of_order_is_decided_in_this_method": false, "net_moment_μB_per_formula_unit": 5.0, "magnetisation_T": 0.17, "site_moments_μB": {"Np2": 2.53, "Np1": 1.81, "O9": -0.03, "O5": -0.07, "O7": -0.07}, "with_spin_orbit": {"sizes_of_spin_moments_μB": {"Np": {"from": 1.67, "to": 2.39}}, "net_spin_moment_μB_per_formula_unit": 4.72}, "without_it_on_the_same_k_points": {"sizes_of_spin_moments_μB": {"Np": {"from": 1.81, "to": 2.53}}, "net_spin_moment_μB_per_formula_unit": 5.0}, "list_of_orders_from_another_structure_or_filling": [{"order": "parallel spins", "energy_meV_per_magnetic_atom": 0}, {"order": "spins opposed in none of the Np–Np pairs at 3.25 Å, none at 3.42 Å, none at 6.77 Å and half at 8.09 Å", "energy_meV_per_magnetic_atom": 0.0}, {"order": "spins opposed in none of the Np–Np pairs at 3.25 Å, none at 3.42 Å, none at 6.77 Å and all at 8.09 Å", "energy_meV_per_magnetic_atom": 0.0}, {"order": "spins opposed in none of the Np–Np pairs at 3.25 Å, none at 3.42 Å, all at 6.77 Å and all at 8.09 Å", "energy_meV_per_magnetic_atom": 0.2}, {"order": "spins opposed in all of the Np–Np pairs at 3.25 Å, all at 3.42 Å, all at 6.77 Å and none at 8.09 Å", "energy_meV_per_magnetic_atom": 33}]}, "structure": {"cell": {"a": 6.692, "b": 7.539, "c": 8.076, "alpha": 74.62, "beta": 89.98, "gamma": 63.76}, "sites": [["Ac", "1a", 0, 0, 0], ["Ac", "1a", 0.0054, 0, 0.5345], ["Ac", "1a", 0.3951, 0.2105, 0.7294], ["Ac", "1a", 0.3998, 0.2122, 0.1946], ["Ac", "1a", 0.6947, 0.6049, 0.8649], ["Np", "1a", 0.4546, 0.6056, 0.3649], ["Np", "1a", 0.9445, 0.6047, 0.3653], ["O", "1a", 0.1064, 0.2901, 0.9449], ["O", "1a", 0.1451, 0.2695, 0.4467], ["O", "1a", 0.2042, 0.6117, 0.5437], ["O", "1a", 0.208, 0.6026, 0.1851], ["O", "1a", 0.2761, 0.922, 0.2852], ["O", "1a", 0.2945, 0.9164, 0.7888], ["O", "1a", 0.5956, 0.2878, 0.444], ["O", "1a", 0.6054, 0.2944, 0.9409], ["O", "1a", 0.6925, 0.6062, 0.1806], ["O", "1a", 0.6989, 0.5952, 0.5521], ["O", "1a", 0.7901, 0.9206, 0.7849], ["O", "1a", 0.8066, 0.9401, 0.2829]], "relaxed_in": "r²SCAN+U (U = 1 eV on Np)", "starting_structure": "a calculated one from the Alexandria database"}, "ground_state": {"method": "r²SCAN+U", "program": "dft", "energy_above_hull_meV_per_atom": 72}, "notes_on_the_results": {"notes": ["By their coarse meshes of k-points, the list's energies can be several meV off.", "The runs in the list of orders had another structure, spin state or filling of the orbitals than the ground state, so their energies don't measure the coupling of its spins.", "The crystal's structure is within 0.1 Å of space group C2.", "The crystal's relaxation began in space group C2/m with 19 atoms in the primitive cell, and didn't keep that symmetry.", "The magnetic order is undecided, since an order that lay near or below parallel spins in rougher runs has no final run on this structure. The values are for the lowest that has one.", "This is the lowest state found from 14 collinear starts. The list's distances and energies, per Np, are from rougher runs with fewer k-points, on the structure to which parallel spins first relaxed. With the two compared states relaxed and with the full k-points, the best other state of short period (spins opposed in all of the pairs at 3.25 Å, all at 3.42 Å, all at 6.77 Å and none at 8.09 Å) lies 8.8 meV per Np higher. An order that turns over less often, as with two layers up and two down, or unevenly, as with one spin in four, lies closer to parallel spins, at 0.0 meV per Np in the rougher runs, but isn't counted as the best other state. The list leaves out further states, from +0.3 up. In the list, the state at 0 is a metal.", "Parallel spins gain 108 meV per Np by a distortion that changes the crystal's symmetry, to which an opposed order led. Much of that gain may come from another filling of the f orbitals, and not from the atoms' moves.", "Another order, which lay level with parallel spins in the rougher runs, has no final run on this state's structure. So their lead may be smaller.", "The electrons with a U may settle in several states, and this is the lowest that a search found in this cell. The orbitals with a U have less symmetry than the starting structure, and the atoms were free to follow. A run that starts from free atoms' orbitals, with high parallel spins, ends instead in another insulating state. That lies 2 meV per atom above the lowest state that a search of the orbitals finds, with both on a starting guess that a learned potential had relaxed and DFT hadn't."]}}